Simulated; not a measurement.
{"formula": "YCoZn2", "space_group": "Cmcm", "property": "orbital make-up of the electronic states", "method": {"name": "r²SCAN, with Löwdin's projections of the states", "program": "our DFT code", "known_error": "In our tests on 61 crystals, our DFT code and VASP agreed within 0.05 eV on a centre and 1 point on a share nine times in ten, but another choice of orbitals often changes a share by 10 to 60% of itself, and typically moves a centre by 0.1 eV, or by 0.3 for an early metal's d and 0.7 for a metal's p."}, "notes": ["Our DFT code projects the states on free atoms' orbitals, made orthogonal by Löwdin's method, and our own script averages over energy, so counts and shares are approximate.", "A shell's centre is the mean energy of the middle 80% of its filled states, over all its element's atoms, and its marks are the means around their 10% and 90% points. Its count includes its share of the bonds, so a formally empty shell has one too.", "In our tests against measurement (in arXiv:1505.05245 and arXiv:2007.11150), r²SCAN put the d states of Zn and Cd 1.6 to 3.2 eV too high.", "Energies are from the Fermi level, and states are counted down to −12 eV, or −17 for Y 4d and Zn 3d. A shell may have gaps between its marks, so its centre is a mean and needn't be a level. Weight in a distant band can pull a mark far out, and the centre too.", "Densities of states are of both spins, and are converged to about 5%, except beside narrow peaks and in dips. Those at the Fermi level are averaged over about 0.1 eV, so beside a steep edge they take in its tail.", "The rest of the states lies in shells that aren't named, such as most elements' outer s, or in no orbital, as between the atoms. Most metals' empty p shells aren't projected on, so their neighbours' counts and shares take in part of that weight.", "The d shell of Y is wide enough to take in part of the neighbours' states, so its weight in the filled states and at the Fermi level can be too high.", "The remaining notes are on the crystal's structure and ground state.", "r²SCAN puts the magnetic metals Cr, Fe and Co too low in energy beside many of their compounds, so one that has been made can seem unstable, most of all where that element is among its competing phases.", "r²SCAN can give a metal moments that are too large, or that the real one lacks, and can choose the wrong order."], "values": {"filled_shells": {"Y 4d": {"electrons_per_atom": 2.6, "centre_eV": -2.28, "lower_mark_eV": -5.7, "upper_mark_eV": -0.4}, "Co 3d": {"electrons_per_atom": 8.0, "centre_eV": -1.92, "lower_mark_eV": -3.3, "upper_mark_eV": -0.8}, "Zn 3d": {"electrons_per_atom": 9.9, "centre_eV": -7.31, "lower_mark_eV": -7.6, "upper_mark_eV": -7.0}}, "states_at_the_fermi_level_per_eV_per_atom": 0.46, "mean_states_per_eV_per_atom_in_ranges_from_the_fermi_level": {"−1.5 to 0 eV": 0.86, "−0.3 to 0 eV": 0.51, "0 to 0.3 eV": 0.48, "0 to 1.5 eV": 0.59}, "shares_at_the_fermi_level_percent": {"Co 3d": 34, "Y 4d": 30, "Zn 3d": 1, "the rest": 34}, "states_at_the_fermi_level_per_eV_per_atom_of_its_element": {"Y 4d": 0.55, "Co 3d": 0.63, "Zn 3d": 0.011}}, "structure": {"cell": {"a": 3.803, "b": 9.677, "c": 7.44}, "sites": [["Y", "4c", 0, 0.0608, 0.25], ["Co", "4c", 0, 0.7805, 0.25], ["Zn", "8f", 0, 0.3447, 0.0517]], "relaxed_in": "r²SCAN", "starting_structure": "a calculated one from the Alexandria database"}, "ground_state": {"method": "r²SCAN", "program": "our DFT code", "energy_above_hull_meV_per_atom": 118, "magnetic_order": "antiferromagnetic"}, "notes_on_the_results": {"notes": ["Within 1.5 eV of the Fermi level the density of states, per eV and atom and averaged over about 0.1 eV, is highest (1.25) at −1.30 eV. Within 1.5 eV of the Fermi level it is lowest (0.39) at the upper end of that range."]}, "run_times": {"this_property": ["Our DFT code, r²SCAN single point with density of states (16 atoms, 180 k-points, 1,071-point k-mesh for the density of states, spin-polarised): 77 s on 16 vCPUs (Intel Xeon)."]}}